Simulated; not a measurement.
{"material": "amorphous Ta₀.₇Ho₀.₃O₂.₂ on GaN", "family": "amorphous insulators on GaN and silicon carbide", "design": {"channel": "GaN", "host": "Ta", "guest": "Ho", "share": 0.3, "nitrogen": 0}, "what": "one periodic stack of amorphous Ta₀.₇Ho₀.₃O₂.₂ and GaN(0001), with two interfaces", "formula": "Ga120Ho9Ta21H18N120O75", "method": "Quenched from the melt with the learned potential PET-MAD, and partly relaxed in r²SCAN (our DFT code) with the channel's inner planes held. The barriers use this stack's line-up, HSE06 edges for the channel, and dielectric-dependent PBE0 edges for the vibrating glass. The channel is two mirrored halves, whose backs are capped with hydrogen and face each other across a gap.", "check_against_measurements": {"summary": "Barriers for holes were compared with 18 photoemission values from three groups, mostly of simple oxides on GaN. A change of insulator within one group's values was 0.63 eV off, against 1.03 eV for predicting no change, but among the metal oxides alone it was hardly better than predicting no change. Barriers for electrons failed the same check (1.6 eV off, no better than no change), and oxynitrides, the interface's own dipole and the other properties are unchecked.", "properties": {"barrier for holes": {"bar": "missed, with an error in a change of 0.63 eV, where 0.5 was allowed and predicting no change gives 1.03", "least_change_taken_as_resolved": "0.65 eV"}}, "failed": {"barrier for electrons": "an error in a change of 1.63 eV, against a bar of 0.50 and 1.60 for predicting no change"}}, "known_limit": "Against 12 measured cases on GaN and SiC, ten of this method's conduction edges were within about 0.8 eV, as often high as low. MgO's was about 3 eV too low, and that of an oxide of Al and Ti 1.5 eV too high. So a change in the barrier for electrons between insulators was no better than predicting none. Where our DFT code holds a lanthanide's 4f shell in the core, it uses pslibrary's PAW files with an added f projector. That projector was set by agreement with VASP, so a repeat in VASP isn't wholly independent.", "caveats": ["The learned potential treated Ho as Y. DFT has Ho with its 4f shell in the core, so the edges leave out any 4f levels.", "By our own rule, a cell is partly crystallised if its cations' strongest Bragg peak is over half a perfect crystal's. Glassy ones have 0.15 to 0.4 of it, and some lie between.", "The hybrid's gaps of these glasses can miss those of real films by about 2 eV either way. Silica's is 9.9 eV against a measured 8.9 (Afanas'ev and Stesmans, 2000), and MgO's barriers on GaN are 2.3 eV for holes and 0.1 for electrons, against a measured 1.2 and 2.8 (Supardan and colleagues, 2019)."], "against_photoemission": "This very pair wasn't compared. In the check's Ta₂O₅ on GaN, the insulator's conduction edge over the channel's valence edge is 0.78 eV above one group's measured value, and the barrier for holes is 0.44 eV above one group's measured value. This design may miss by another amount.", "quench_ps": 14.1, "partly_crystallised": false, "strongest_bragg_peak_of_the_cations": 0.364, "barriers_ev": {"electrons": 1.089, "holes": 1.523}, "r2scan_gap_at_one_k_point_ev": 2.418, "largest_force_left_ev_angstrom": 0.076, "structure_from_learned_potential": {"lattice_angstrom": [[9.567, 5.524, 0.0], [-9.567, 5.524, 0.0], [0.0, 0.0, 44.15]], "sites_fractional": [["Ga", 0.0027, 0.5004, 0.6351], ["Ga", 0.1683, 0.8322, 0.636], ["Ga", 0.0031, 0.9997, 0.635], ["Ga", 0.1649, 0.3317, 0.6355], ["Ga", 0.3346, 0.6681, 0.634], ["Ga", 0.333, 0.1695, 0.635], ["Ga", 0.5022, 0.5022, 0.6362], ["Ga", 0.6662, 0.8331, 0.6384], ["Ga", 0.5015, 0.0024, 0.6324], ["Ga", 0.6643, 0.3341, 0.6346], ["Ga", 0.8344, 0.6699, 0.635], ["Ga", 0.8333, 0.1695, 0.6346], ["N", 0.1669, 0.6675, 0.6202], ["N", 0.331, 0.001, 0.6214], ["N", 0.1662, 0.1673, 0.6203], ["N", 0.3336, 0.4987, 0.622], ["N", 0.5018, 0.8344, 0.6207], ["N", 0.4992, 0.335, 0.6205], ["N", 0.6671, 0.6673, 0.6211], ["N", 0.8348, 0.0011, 0.6226], ["N", 0.6693, 0.1711, 0.6193], ["N", 0.8344, 0.5012, 0.6221], ["N", 0.0029, 0.8338, 0.6206], ["N", 0.0011, 0.3339, 0.6203], ["Ga", 0.1665, 0.667, 0.5765], ["Ga", 0.3322, 1.0, 0.5767], ["Ga", 0.1665, 0.1667, 0.5765], ["Ga", 0.3335, 0.4993, 0.5771], ["Ga", 0.5009, 0.8332, 0.5767], ["Ga", 0.4998, 0.3337, 0.5766], ["Ga", 0.6666, 0.6669, 0.5771], ["Ga", 0.8331, 0.9996, 0.5775], ["Ga", 0.6676, 0.1679, 0.5759], ["Ga", 0.8336, 0.5003, 0.5771], ["Ga", 0.0007, 0.8334, 0.5766], ["Ga", 0.0003, 0.3334, 0.5765], ["N", 0.0, 0.5, 0.5622], ["N", 0.1667, 0.8333, 0.5622], ["N", 0.0, 0.0, 0.5622], ["N", 0.1667, 0.3333, 0.5622], ["N", 0.3333, 0.6667, 0.5622], ["N", 0.3333, 0.1667, 0.5622], ["N", 0.5, 0.5, 0.5622], ["N", 0.6667, 0.8333, 0.5622], ["N", 0.5, 0.0, 0.5622], ["N", 0.6667, 0.3333, 0.5622], ["N", 0.8333, 0.6667, 0.5622], ["N", 0.8333, 0.1667, 0.5622], ["Ga", 0.0, 0.5, 0.5179], ["Ga", 0.1667, 0.8333, 0.5179], ["Ga", 0.0, 0.0, 0.5179], ["Ga", 0.1667, 0.3333, 0.5179], ["Ga", 0.3333, 0.6667, 0.5179], ["Ga", 0.3333, 0.1667, 0.5179], ["Ga", 0.5, 0.5, 0.5179], ["Ga", 0.6667, 0.8333, 0.5179], ["Ga", 0.5, 0.0, 0.5179], ["Ga", 0.6667, 0.3333, 0.5179], ["Ga", 0.8333, 0.6667, 0.5179], ["Ga", 0.8333, 0.1667, 0.5179], ["N", 0.1667, 0.6667, 0.5034], ["N", 0.3333, 1.0, 0.5034], ["N", 0.1667, 0.1667, 0.5034], ["N", 0.3333, 0.5, 0.5034], ["N", 0.5, 0.8333, 0.5034], ["N", 0.5, 0.3333, 0.5034], ["N", 0.6667, 0.6667, 0.5034], ["N", 0.8333, 1.0, 0.5034], ["N", 0.6667, 0.1667, 0.5034], ["N", 0.8333, 0.5, 0.5034], ["N", 0.0, 0.8333, 0.5034], ["N", 1.0, 0.3333, 0.5034], ["Ga", 0.1667, 0.6667, 0.459], ["Ga", 0.3333, 1.0, 0.459], ["Ga", 0.1667, 0.1667, 0.459], ["Ga", 0.3333, 0.5, 0.459], ["Ga", 0.5, 0.8333, 0.459], ["Ga", 0.5, 0.3333, 0.459], ["Ga", 0.6667, 0.6667, 0.459], ["Ga", 0.8333, 1.0, 0.459], ["Ga", 0.6667, 0.1667, 0.459], ["Ga", 0.8333, 0.5, 0.459], ["Ga", 0.0, 0.8333, 0.459], ["Ga", 1.0, 0.3333, 0.459], ["N", 0.0, 0.5, 0.4445], ["N", 0.1667, 0.8333, 0.4445], ["N", 0.0, 0.0, 0.4445], ["N", 0.1667, 0.3333, 0.4445], ["N", 0.3333, 0.6667, 0.4445], ["N", 0.3333, 0.1667, 0.4445], ["N", 0.5, 0.5, 0.4445], ["N", 0.6667, 0.8333, 0.4445], ["N", 0.5, 0.0, 0.4445], ["N", 0.6667, 0.3333, 0.4445], ["N", 0.8333, 0.6667, 0.4445], ["N", 0.8333, 0.1667, 0.4445], ["Ga", 0.0, 0.5, 0.4002], ["Ga", 0.1667, 0.8333, 0.4002], ["Ga", 0.0, 0.0, 0.4002], ["Ga", 0.1667, 0.3333, 0.4002], ["Ga", 0.3333, 0.6667, 0.4002], ["Ga", 0.3333, 0.1667, 0.4002], ["Ga", 0.5, 0.5, 0.4002], ["Ga", 0.6667, 0.8333, 0.4002], ["Ga", 0.5, 0.0, 0.4002], ["Ga", 0.6667, 0.3333, 0.4002], ["Ga", 0.8333, 0.6667, 0.4002], ["Ga", 0.8333, 0.1667, 0.4002], ["N", 0.1667, 0.6667, 0.3857], ["N", 0.3333, 1.0, 0.3857], ["N", 0.1667, 0.1667, 0.3857], ["N", 0.3333, 0.5, 0.3857], ["N", 0.5, 0.8333, 0.3857], ["N", 0.5, 0.3333, 0.3857], ["N", 0.6667, 0.6667, 0.3857], ["N", 0.8333, 1.0, 0.3857], ["N", 0.6667, 0.1667, 0.3857], ["N", 0.8333, 0.5, 0.3857], ["N", 0.0, 0.8333, 0.3857], ["N", 1.0, 0.3333, 0.3857], ["H", 0.3333, 1.0, 0.3626], ["H", 0.1667, 0.1667, 0.3626], ["H", 0.3333, 0.5, 0.3626], ["H", 0.5, 0.8333, 0.3626], ["H", 0.6667, 0.6667, 0.3626], ["H", 0.6667, 0.1667, 0.3626], ["H", 0.8333, 0.5, 0.3626], ["H", 0.0, 0.8333, 0.3626], ["H", 1.0, 0.3333, 0.3626], ["Ga", 0.003, 0.4981, 0.0013], ["Ga", 0.1673, 0.8343, 0.0009], ["Ga", 0.0027, 0.0012, 0.9997], ["Ga", 0.1685, 0.3379, 0.9973], ["Ga", 0.3417, 0.6775, 0.9992], ["Ga", 0.332, 0.1663, 0.9997], ["Ga", 0.5011, 0.5012, 0.9977], ["Ga", 0.6716, 0.8356, 0.0026], ["Ga", 0.5, 0.0009, 0.0034], ["Ga", 0.6632, 0.3287, 0.9995], ["Ga", 0.8357, 0.6637, 0.9996], ["Ga", 0.8325, 0.1654, 0.9997], ["N", 0.1712, 0.6693, 0.0145], ["N", 0.3316, 0.0003, 0.0154], ["N", 0.1685, 0.1711, 0.0137], ["N", 0.3358, 0.505, 0.0127], ["N", 0.5049, 0.837, 0.0163], ["N", 0.4983, 0.3341, 0.0138], ["N", 0.669, 0.6649, 0.0137], ["N", 0.8384, 0.0013, 0.0153], ["N", 0.6673, 0.1676, 0.0153], ["N", 0.8321, 0.495, 0.0142], ["N", 0.9989, 0.8326, 0.0145], ["N", 0.0021, 0.3325, 0.0145], ["Ga", 0.1679, 0.6672, 0.0587], ["Ga", 0.3327, 0.0002, 0.0593], ["Ga", 0.167, 0.1678, 0.0581], ["Ga", 0.3335, 0.5004, 0.0576], ["Ga", 0.5002, 0.8332, 0.0597], ["Ga", 0.4997, 0.3336, 0.0582], ["Ga", 0.6668, 0.6656, 0.0583], ["Ga", 0.8346, 0.0007, 0.059], ["Ga", 0.6677, 0.1676, 0.0591], ["Ga", 0.8329, 0.499, 0.0585], ["Ga", 0.9995, 0.8333, 0.0587], ["Ga", 0.0008, 0.3329, 0.0584], ["N", 0.0, 0.5, 0.0733], ["N", 0.1667, 0.8333, 0.0733], ["N", 0.0, 0.0, 0.0733], ["N", 0.1667, 0.3333, 0.0733], ["N", 0.3333, 0.6667, 0.0733], ["N", 0.3333, 0.1667, 0.0733], ["N", 0.5, 0.5, 0.0733], ["N", 0.6667, 0.8333, 0.0733], ["N", 0.5, 0.0, 0.0733], ["N", 0.6667, 0.3333, 0.0733], ["N", 0.8333, 0.6667, 0.0733], ["N", 0.8333, 0.1667, 0.0733], ["Ga", 0.0, 0.5, 0.1177], ["Ga", 0.1667, 0.8333, 0.1177], ["Ga", 0.0, 0.0, 0.1177], ["Ga", 0.1667, 0.3333, 0.1177], ["Ga", 0.3333, 0.6667, 0.1177], ["Ga", 0.3333, 0.1667, 0.1177], ["Ga", 0.5, 0.5, 0.1177], ["Ga", 0.6667, 0.8333, 0.1177], ["Ga", 0.5, 0.0, 0.1177], ["Ga", 0.6667, 0.3333, 0.1177], ["Ga", 0.8333, 0.6667, 0.1177], ["Ga", 0.8333, 0.1667, 0.1177], ["N", 0.1667, 0.6667, 0.1322], ["N", 0.3333, 1.0, 0.1322], ["N", 0.1667, 0.1667, 0.1322], ["N", 0.3333, 0.5, 0.1322], ["N", 0.5, 0.8333, 0.1322], ["N", 0.5, 0.3333, 0.1322], ["N", 0.6667, 0.6667, 0.1322], ["N", 0.8333, 1.0, 0.1322], ["N", 0.6667, 0.1667, 0.1322], ["N", 0.8333, 0.5, 0.1322], ["N", 0.0, 0.8333, 0.1322], ["N", 1.0, 0.3333, 0.1322], ["Ga", 0.1667, 0.6667, 0.1765], ["Ga", 0.3333, 1.0, 0.1765], ["Ga", 0.1667, 0.1667, 0.1765], ["Ga", 0.3333, 0.5, 0.1765], ["Ga", 0.5, 0.8333, 0.1765], ["Ga", 0.5, 0.3333, 0.1765], ["Ga", 0.6667, 0.6667, 0.1765], ["Ga", 0.8333, 1.0, 0.1765], ["Ga", 0.6667, 0.1667, 0.1765], ["Ga", 0.8333, 0.5, 0.1765], ["Ga", 0.0, 0.8333, 0.1765], ["Ga", 1.0, 0.3333, 0.1765], ["N", 0.0, 0.5, 0.191], ["N", 0.1667, 0.8333, 0.191], ["N", 0.0, 0.0, 0.191], ["N", 0.1667, 0.3333, 0.191], ["N", 0.3333, 0.6667, 0.191], ["N", 0.3333, 0.1667, 0.191], ["N", 0.5, 0.5, 0.191], ["N", 0.6667, 0.8333, 0.191], ["N", 0.5, 0.0, 0.191], ["N", 0.6667, 0.3333, 0.191], ["N", 0.8333, 0.6667, 0.191], ["N", 0.8333, 0.1667, 0.191], ["Ga", 0.0, 0.5, 0.2353], ["Ga", 0.1667, 0.8333, 0.2353], ["Ga", 0.0, 0.0, 0.2353], ["Ga", 0.1667, 0.3333, 0.2353], ["Ga", 0.3333, 0.6667, 0.2353], ["Ga", 0.3333, 0.1667, 0.2353], ["Ga", 0.5, 0.5, 0.2353], ["Ga", 0.6667, 0.8333, 0.2353], ["Ga", 0.5, 0.0, 0.2353], ["Ga", 0.6667, 0.3333, 0.2353], ["Ga", 0.8333, 0.6667, 0.2353], ["Ga", 0.8333, 0.1667, 0.2353], ["N", 0.1667, 0.6667, 0.2498], ["N", 0.3333, 1.0, 0.2498], ["N", 0.1667, 0.1667, 0.2498], ["N", 0.3333, 0.5, 0.2498], ["N", 0.5, 0.8333, 0.2498], ["N", 0.5, 0.3333, 0.2498], ["N", 0.6667, 0.6667, 0.2498], ["N", 0.8333, 1.0, 0.2498], ["N", 0.6667, 0.1667, 0.2498], ["N", 0.8333, 0.5, 0.2498], ["N", 0.0, 0.8333, 0.2498], ["N", 1.0, 0.3333, 0.2498], ["H", 0.3333, 1.0, 0.2729], ["H", 0.1667, 0.1667, 0.2729], ["H", 0.3333, 0.5, 0.2729], ["H", 0.5, 0.8333, 0.2729], ["H", 0.6667, 0.6667, 0.2729], ["H", 0.6667, 0.1667, 0.2729], ["H", 0.8333, 0.5, 0.2729], ["H", 0.0, 0.8333, 0.2729], ["H", 1.0, 0.3333, 0.2729], ["Ta", 0.1457, 0.9859, 0.9276], ["O", 0.86, 0.701, 0.6765], ["O", 0.9121, 0.2359, 0.8916], ["O", 0.0446, 0.9948, 0.6766], ["O", 0.6707, 0.6551, 0.8989], ["Ta", 0.6478, 0.1633, 0.7005], ["O", 0.1408, 0.6671, 0.9032], ["O", 0.6196, 0.2996, 0.9579], ["O", 0.1178, 0.8388, 0.8485], ["Ta", 0.1666, 0.1636, 0.7042], ["O", 0.5999, 0.9172, 0.8589], ["O", 0.3253, 0.4357, 0.8855], ["O", 0.838, 0.3727, 0.7924], ["O", 0.0447, 0.5368, 0.847], ["Ta", 0.4806, 0.7855, 0.8261], ["O", 0.0293, 0.523, 0.96], ["O", 0.5851, 0.1116, 0.7667], ["O", 0.5472, 0.4448, 0.8486], ["O", 0.9196, 0.9033, 0.8034], ["O", 0.346, 0.9226, 0.7766], ["O", 0.8072, 0.1664, 0.8358], ["O", 0.5117, 0.1913, 0.7237], ["O", 0.6369, 0.3257, 0.6769], ["Ta", 0.5079, 0.3526, 0.7051], ["O", 0.4969, 0.7507, 0.9059], ["O", 0.5864, 0.0623, 0.9109], ["O", 0.0297, 0.0152, 0.9578], ["O", 0.8536, 0.638, 0.847], ["Ta", 0.6916, 0.8106, 0.8804], ["Ho", 0.8949, 0.9836, 0.7581], ["Ta", 0.5172, 0.9018, 0.7569], ["Ta", 0.4805, 0.1417, 0.9327], ["O", 0.3641, 0.5615, 0.8284], ["Ta", 0.7373, 0.1231, 0.8775], ["O", 0.3319, 0.1977, 0.8544], ["Ta", 0.5287, 0.2743, 0.8559], ["O", 0.8476, 0.6351, 0.9582], ["O", 0.1314, 0.4978, 0.7256], ["Ho", 0.6326, 0.6873, 0.7149], ["O", 0.0464, 0.7056, 0.7883], ["Ho", 0.9873, 0.1732, 0.9315], ["O", 0.161, 0.8088, 0.679], ["Ho", 0.8591, 0.5427, 0.7589], ["O", 0.1733, 0.3509, 0.9552], ["O", 0.5245, 0.0435, 0.6724], ["Ho", 0.6706, 0.4957, 0.9274], ["O", 0.0279, 0.4934, 0.6765], ["Ho", 0.0262, 0.3679, 0.8189], ["O", 0.0176, 0.187, 0.7252], ["Ta", 0.5594, 0.8875, 0.9367], ["Ta", 0.3362, 0.389, 0.8466], ["O", 0.3204, 0.7966, 0.8312], ["O", 0.4319, 0.7145, 0.7837], ["O", 0.0334, 0.6835, 0.7251], ["O", 0.1419, 0.2648, 0.8377], ["Ho", 0.0922, 0.037, 0.848], ["Ta", 0.0166, 0.6569, 0.8699], ["O", 0.3557, 0.7867, 0.7302], ["Ta", 0.2004, 0.8477, 0.8063], ["O", 0.3176, 0.0138, 0.9097], ["O", 0.5122, 0.4935, 0.6785], ["Ho", 0.3496, 0.5333, 0.9307], ["Ta", 0.9987, 0.8178, 0.7038], ["O", 0.4317, 0.5429, 0.7404], ["O", 0.3147, 0.665, 0.6752], ["O", 0.5904, 0.9473, 0.8018], ["O", 0.3859, 0.3651, 0.7961], ["O", 0.3238, 0.1292, 0.9579], ["O", 0.6711, 0.8517, 0.9611], ["O", 0.8266, 0.204, 0.6763], ["O", 0.8569, 0.7867, 0.7323], ["O", 0.519, 0.2867, 0.9032], ["O", 0.1424, 0.8271, 0.9589], ["O", 0.877, 0.5494, 0.9033], ["O", 0.1098, 0.0928, 0.9], ["O", 0.832, 0.3236, 0.7251], ["O", 0.1284, 0.2942, 0.6773], ["O", 0.6605, 0.8157, 0.6783], ["O", 0.623, 0.009, 0.7223], ["O", 0.1671, 0.4284, 0.7808], ["Ta", 0.7943, 0.7275, 0.8204], ["O", 0.4903, 0.9961, 0.9611], ["O", 0.504, 0.5052, 0.9557], ["Ta", 0.203, 0.6747, 0.7047], ["O", 0.1061, 0.0003, 0.73], ["O", 0.6282, 0.7243, 0.8364], ["O", 0.651, 0.4806, 0.7297], ["Ho", 0.4035, 0.1594, 0.7751], ["Ta", 0.0186, 0.6545, 0.936], ["O", 0.8281, 0.155, 0.9595], ["O", 0.7498, 0.9692, 0.9074], ["O", 0.7418, 0.6127, 0.7877], ["Ta", 0.7247, 0.1762, 0.7967], ["O", 0.3259, 0.2011, 0.6766], ["O", 0.0235, 0.8173, 0.9084], ["O", 0.6854, 0.2588, 0.8701], ["O", 0.3865, 0.7198, 0.9579], ["O", 0.3275, 0.2665, 0.7305], ["Ta", 0.9903, 0.3378, 0.7049], ["O", 0.5491, 0.2066, 0.8172], ["Ta", 0.3571, 0.5068, 0.7785], ["O", 0.8679, 0.8911, 0.8622], ["O", 0.8578, 0.144, 0.7794], ["O", 0.6608, 0.8488, 0.753], ["O", 0.2116, 0.0257, 0.8039]]}, "structure_after_r2scan": {"lattice_angstrom": [[9.567, 5.524, 0.0], [-9.567, 5.524, 0.0], [0.0, 0.0, 44.15]], "sites_fractional": [["Ga", 0.0007, 0.4987, 0.6353], ["Ga", 0.1656, 0.8303, 0.6362], ["Ga", 0.0009, 0.9977, 0.635], ["Ga", 0.1625, 0.3297, 0.6358], ["Ga", 0.3324, 0.6666, 0.6344], ["Ga", 0.3305, 0.168, 0.6353], ["Ga", 0.5003, 0.5004, 0.6366], ["Ga", 0.6636, 0.8301, 0.6391], ["Ga", 0.4998, 0.0004, 0.6327], ["Ga", 0.6621, 0.3322, 0.6349], ["Ga", 0.8324, 0.668, 0.635], ["Ga", 0.8311, 0.1679, 0.6346], ["N", 0.1649, 0.6661, 0.6204], ["N", 0.3293, 0.9996, 0.6216], ["N", 0.1641, 0.1657, 0.6204], ["N", 0.3316, 0.4972, 0.6222], ["N", 0.5, 0.8325, 0.6209], ["N", 0.4971, 0.3334, 0.6207], ["N", 0.665, 0.6652, 0.6213], ["N", 0.8323, 0.999, 0.6229], ["N", 0.6672, 0.1697, 0.6195], ["N", 0.8324, 0.4992, 0.6222], ["N", 0.0012, 0.8323, 0.6206], ["N", 0.9993, 0.3325, 0.6204], ["Ga", 0.1663, 0.6669, 0.5766], ["Ga", 0.332, 0.9998, 0.5769], ["Ga", 0.1663, 0.1667, 0.5766], ["Ga", 0.3332, 0.4992, 0.5773], ["Ga", 0.5008, 0.833, 0.5769], ["Ga", 0.4996, 0.3337, 0.5767], ["Ga", 0.6662, 0.6667, 0.5773], ["Ga", 0.8327, 0.9992, 0.5777], ["Ga", 0.6673, 0.1677, 0.576], ["Ga", 0.8333, 0.5, 0.5772], ["Ga", 0.0005, 0.8332, 0.5767], ["Ga", 0.0002, 0.3333, 0.5766], ["N", 0.0, 0.5, 0.5622], ["N", 0.1667, 0.8333, 0.5622], ["N", 0.0, 0.0, 0.5622], ["N", 0.1667, 0.3333, 0.5622], ["N", 0.3333, 0.6667, 0.5622], ["N", 0.3333, 0.1667, 0.5622], ["N", 0.5, 0.5, 0.5622], ["N", 0.6667, 0.8333, 0.5622], ["N", 0.5, 0.0, 0.5622], ["N", 0.6667, 0.3333, 0.5622], ["N", 0.8333, 0.6667, 0.5622], ["N", 0.8333, 0.1667, 0.5622], ["Ga", 0.0, 0.5, 0.5179], ["Ga", 0.1667, 0.8333, 0.5179], ["Ga", 0.0, 0.0, 0.5179], ["Ga", 0.1667, 0.3333, 0.5179], ["Ga", 0.3333, 0.6667, 0.5179], ["Ga", 0.3333, 0.1667, 0.5179], ["Ga", 0.5, 0.5, 0.5179], ["Ga", 0.6667, 0.8333, 0.5179], ["Ga", 0.5, 0.0, 0.5179], ["Ga", 0.6667, 0.3333, 0.5179], ["Ga", 0.8333, 0.6667, 0.5179], ["Ga", 0.8333, 0.1667, 0.5179], ["N", 0.1667, 0.6667, 0.5034], ["N", 0.3333, 1.0, 0.5034], ["N", 0.1667, 0.1667, 0.5034], ["N", 0.3333, 0.5, 0.5034], ["N", 0.5, 0.8333, 0.5034], ["N", 0.5, 0.3333, 0.5034], ["N", 0.6667, 0.6667, 0.5034], ["N", 0.8333, 1.0, 0.5034], ["N", 0.6667, 0.1667, 0.5034], ["N", 0.8333, 0.5, 0.5034], ["N", 0.0, 0.8333, 0.5034], ["N", 1.0, 0.3333, 0.5034], ["Ga", 0.1667, 0.6667, 0.459], ["Ga", 0.3333, 1.0, 0.459], ["Ga", 0.1667, 0.1667, 0.459], ["Ga", 0.3333, 0.5, 0.459], ["Ga", 0.5, 0.8333, 0.459], ["Ga", 0.5, 0.3333, 0.459], ["Ga", 0.6667, 0.6667, 0.459], ["Ga", 0.8333, 1.0, 0.459], ["Ga", 0.6667, 0.1667, 0.459], ["Ga", 0.8333, 0.5, 0.459], ["Ga", 0.0, 0.8333, 0.459], ["Ga", 1.0, 0.3333, 0.459], ["N", 0.0, 0.5, 0.4445], ["N", 0.1667, 0.8333, 0.4445], ["N", 0.0, 0.0, 0.4445], ["N", 0.1667, 0.3333, 0.4445], ["N", 0.3333, 0.6667, 0.4445], ["N", 0.3333, 0.1667, 0.4445], ["N", 0.5, 0.5, 0.4445], ["N", 0.6667, 0.8333, 0.4445], ["N", 0.5, 0.0, 0.4445], ["N", 0.6667, 0.3333, 0.4445], ["N", 0.8333, 0.6667, 0.4445], ["N", 0.8333, 0.1667, 0.4445], ["Ga", 0.0, 0.5, 0.4002], ["Ga", 0.1667, 0.8333, 0.4002], ["Ga", 0.0, 0.0, 0.4002], ["Ga", 0.1667, 0.3333, 0.4002], ["Ga", 0.3333, 0.6667, 0.4002], ["Ga", 0.3333, 0.1667, 0.4002], ["Ga", 0.5, 0.5, 0.4002], ["Ga", 0.6667, 0.8333, 0.4002], ["Ga", 0.5, 0.0, 0.4002], ["Ga", 0.6667, 0.3333, 0.4002], ["Ga", 0.8333, 0.6667, 0.4002], ["Ga", 0.8333, 0.1667, 0.4002], ["N", 0.1667, 0.6667, 0.3857], ["N", 0.3333, 1.0, 0.3857], ["N", 0.1667, 0.1667, 0.3857], ["N", 0.3333, 0.5, 0.3857], ["N", 0.5, 0.8333, 0.3857], ["N", 0.5, 0.3333, 0.3857], ["N", 0.6667, 0.6667, 0.3857], ["N", 0.8333, 1.0, 0.3857], ["N", 0.6667, 0.1667, 0.3857], ["N", 0.8333, 0.5, 0.3857], ["N", 0.0, 0.8333, 0.3857], ["N", 1.0, 0.3333, 0.3857], ["H", 0.3333, 1.0, 0.3626], ["H", 0.1667, 0.1667, 0.3626], ["H", 0.3333, 0.5, 0.3626], ["H", 0.5, 0.8333, 0.3626], ["H", 0.6667, 0.6667, 0.3626], ["H", 0.6667, 0.1667, 0.3626], ["H", 0.8333, 0.5, 0.3626], ["H", 0.0, 0.8333, 0.3626], ["H", 1.0, 0.3333, 0.3626], ["Ga", 0.0027, 0.4982, 0.0015], ["Ga", 0.1666, 0.8342, 0.0009], ["Ga", 0.0024, 0.0018, 0.9996], ["Ga", 0.1681, 0.3375, 0.9972], ["Ga", 0.3408, 0.6765, 0.9992], ["Ga", 0.3317, 0.166, 0.9998], ["Ga", 0.501, 0.5009, 0.9977], ["Ga", 0.6712, 0.836, 0.0024], ["Ga", 0.4994, 0.0003, 0.0033], ["Ga", 0.6631, 0.3284, 0.9995], ["Ga", 0.8353, 0.6635, 0.9996], ["Ga", 0.8332, 0.166, 0.9994], ["N", 0.171, 0.6696, 0.0145], ["N", 0.3314, 0.0002, 0.0153], ["N", 0.1686, 0.1711, 0.0136], ["N", 0.3357, 0.5046, 0.0126], ["N", 0.5042, 0.8365, 0.0162], ["N", 0.4984, 0.3338, 0.0138], ["N", 0.6688, 0.6653, 0.0136], ["N", 0.8382, 0.0015, 0.0152], ["N", 0.6671, 0.167, 0.0151], ["N", 0.8319, 0.4949, 0.0142], ["N", 0.9987, 0.8329, 0.0143], ["N", 0.0026, 0.3329, 0.0145], ["Ga", 0.1679, 0.6673, 0.0587], ["Ga", 0.3326, 0.0002, 0.0593], ["Ga", 0.167, 0.1679, 0.0581], ["Ga", 0.3333, 0.5003, 0.0576], ["Ga", 0.5001, 0.8332, 0.0596], ["Ga", 0.4997, 0.3336, 0.0582], ["Ga", 0.6668, 0.6658, 0.0583], ["Ga", 0.8346, 0.0008, 0.0589], ["Ga", 0.6676, 0.1675, 0.059], ["Ga", 0.8328, 0.4989, 0.0586], ["Ga", 0.9993, 0.8335, 0.0586], ["Ga", 0.0008, 0.3329, 0.0584], ["N", 0.0, 0.5, 0.0733], ["N", 0.1667, 0.8333, 0.0733], ["N", 0.0, 0.0, 0.0733], ["N", 0.1667, 0.3333, 0.0733], ["N", 0.3333, 0.6667, 0.0733], ["N", 0.3333, 0.1667, 0.0733], ["N", 0.5, 0.5, 0.0733], ["N", 0.6667, 0.8333, 0.0733], ["N", 0.5, 0.0, 0.0733], ["N", 0.6667, 0.3333, 0.0733], ["N", 0.8333, 0.6667, 0.0733], ["N", 0.8333, 0.1667, 0.0733], ["Ga", 0.0, 0.5, 0.1177], ["Ga", 0.1667, 0.8333, 0.1177], ["Ga", 0.0, 0.0, 0.1177], ["Ga", 0.1667, 0.3333, 0.1177], ["Ga", 0.3333, 0.6667, 0.1177], ["Ga", 0.3333, 0.1667, 0.1177], ["Ga", 0.5, 0.5, 0.1177], ["Ga", 0.6667, 0.8333, 0.1177], ["Ga", 0.5, 0.0, 0.1177], ["Ga", 0.6667, 0.3333, 0.1177], ["Ga", 0.8333, 0.6667, 0.1177], ["Ga", 0.8333, 0.1667, 0.1177], ["N", 0.1667, 0.6667, 0.1322], ["N", 0.3333, 1.0, 0.1322], ["N", 0.1667, 0.1667, 0.1322], ["N", 0.3333, 0.5, 0.1322], ["N", 0.5, 0.8333, 0.1322], ["N", 0.5, 0.3333, 0.1322], ["N", 0.6667, 0.6667, 0.1322], ["N", 0.8333, 1.0, 0.1322], ["N", 0.6667, 0.1667, 0.1322], ["N", 0.8333, 0.5, 0.1322], ["N", 0.0, 0.8333, 0.1322], ["N", 1.0, 0.3333, 0.1322], ["Ga", 0.1667, 0.6667, 0.1765], ["Ga", 0.3333, 1.0, 0.1765], ["Ga", 0.1667, 0.1667, 0.1765], ["Ga", 0.3333, 0.5, 0.1765], ["Ga", 0.5, 0.8333, 0.1765], ["Ga", 0.5, 0.3333, 0.1765], ["Ga", 0.6667, 0.6667, 0.1765], ["Ga", 0.8333, 1.0, 0.1765], ["Ga", 0.6667, 0.1667, 0.1765], ["Ga", 0.8333, 0.5, 0.1765], ["Ga", 0.0, 0.8333, 0.1765], ["Ga", 1.0, 0.3333, 0.1765], ["N", 0.0, 0.5, 0.191], ["N", 0.1667, 0.8333, 0.191], ["N", 0.0, 0.0, 0.191], ["N", 0.1667, 0.3333, 0.191], ["N", 0.3333, 0.6667, 0.191], ["N", 0.3333, 0.1667, 0.191], ["N", 0.5, 0.5, 0.191], ["N", 0.6667, 0.8333, 0.191], ["N", 0.5, 0.0, 0.191], ["N", 0.6667, 0.3333, 0.191], ["N", 0.8333, 0.6667, 0.191], ["N", 0.8333, 0.1667, 0.191], ["Ga", 0.0, 0.5, 0.2353], ["Ga", 0.1667, 0.8333, 0.2353], ["Ga", 0.0, 0.0, 0.2353], ["Ga", 0.1667, 0.3333, 0.2353], ["Ga", 0.3333, 0.6667, 0.2353], ["Ga", 0.3333, 0.1667, 0.2353], ["Ga", 0.5, 0.5, 0.2353], ["Ga", 0.6667, 0.8333, 0.2353], ["Ga", 0.5, 0.0, 0.2353], ["Ga", 0.6667, 0.3333, 0.2353], ["Ga", 0.8333, 0.6667, 0.2353], ["Ga", 0.8333, 0.1667, 0.2353], ["N", 0.1667, 0.6667, 0.2498], ["N", 0.3333, 1.0, 0.2498], ["N", 0.1667, 0.1667, 0.2498], ["N", 0.3333, 0.5, 0.2498], ["N", 0.5, 0.8333, 0.2498], ["N", 0.5, 0.3333, 0.2498], ["N", 0.6667, 0.6667, 0.2498], ["N", 0.8333, 1.0, 0.2498], ["N", 0.6667, 0.1667, 0.2498], ["N", 0.8333, 0.5, 0.2498], ["N", 0.0, 0.8333, 0.2498], ["N", 1.0, 0.3333, 0.2498], ["H", 0.3333, 1.0, 0.2729], ["H", 0.1667, 0.1667, 0.2729], ["H", 0.3333, 0.5, 0.2729], ["H", 0.5, 0.8333, 0.2729], ["H", 0.6667, 0.6667, 0.2729], ["H", 0.6667, 0.1667, 0.2729], ["H", 0.8333, 0.5, 0.2729], ["H", 0.0, 0.8333, 0.2729], ["H", 1.0, 0.3333, 0.2729], ["Ta", 0.1432, 0.9851, 0.9276], ["O", 0.8566, 0.6977, 0.6762], ["O", 0.9097, 0.2311, 0.891], ["O", 0.039, 0.9912, 0.6767], ["O", 0.6701, 0.654, 0.8996], ["Ta", 0.6447, 0.1593, 0.7009], ["O", 0.1368, 0.6651, 0.9032], ["O", 0.6193, 0.2987, 0.9579], ["O", 0.1116, 0.8384, 0.8487], ["Ta", 0.1598, 0.1588, 0.7045], ["O", 0.5985, 0.9177, 0.8588], ["O", 0.3227, 0.4348, 0.8856], ["O", 0.8338, 0.3709, 0.7922], ["O", 0.0394, 0.5361, 0.847], ["Ta", 0.4752, 0.7842, 0.8267], ["O", 0.0269, 0.5211, 0.9601], ["O", 0.5774, 0.1085, 0.7668], ["O", 0.5414, 0.4407, 0.8488], ["O", 0.913, 0.9021, 0.8028], ["O", 0.3392, 0.9195, 0.7769], ["O", 0.8031, 0.1655, 0.8353], ["O", 0.5059, 0.1856, 0.7234], ["O", 0.6316, 0.3209, 0.6771], ["Ta", 0.5016, 0.3469, 0.7055], ["O", 0.4931, 0.7464, 0.9055], ["O", 0.5828, 0.0594, 0.911], ["O", 0.0281, 0.0174, 0.9576], ["O", 0.8485, 0.6368, 0.8474], ["Ta", 0.6892, 0.8079, 0.8807], ["Ho", 0.8844, 0.9765, 0.7577], ["Ta", 0.5102, 0.898, 0.7571], ["Ta", 0.4786, 0.1408, 0.9328], ["O", 0.3591, 0.5605, 0.8287], ["Ta", 0.7333, 0.1203, 0.8773], ["O", 0.3249, 0.1946, 0.8548], ["Ta", 0.5217, 0.27, 0.8562], ["O", 0.8441, 0.6328, 0.9581], ["O", 0.1272, 0.4945, 0.7259], ["Ho", 0.6229, 0.68, 0.716], ["O", 0.0387, 0.7042, 0.7887], ["Ho", 0.9895, 0.1762, 0.9312], ["O", 0.1548, 0.8055, 0.6792], ["Ho", 0.8549, 0.5442, 0.7597], ["O", 0.1735, 0.3504, 0.9548], ["O", 0.5232, 0.0371, 0.6727], ["Ho", 0.6693, 0.4941, 0.9275], ["O", 0.024, 0.4916, 0.6767], ["Ho", 0.0167, 0.3641, 0.8203], ["O", 0.0108, 0.1826, 0.7253], ["Ta", 0.5536, 0.8832, 0.9364], ["Ta", 0.3307, 0.3859, 0.8467], ["O", 0.3161, 0.7976, 0.8317], ["O", 0.4246, 0.7129, 0.7843], ["O", 0.0268, 0.6795, 0.7253], ["O", 0.135, 0.2624, 0.8383], ["Ho", 0.0884, 0.0375, 0.848], ["Ta", 0.0123, 0.6564, 0.8703], ["O", 0.3496, 0.7848, 0.7304], ["Ta", 0.1937, 0.8455, 0.8068], ["O", 0.3155, 0.0137, 0.9096], ["O", 0.5074, 0.489, 0.679], ["Ho", 0.3505, 0.5297, 0.9308], ["Ta", 0.9918, 0.8133, 0.704], ["O", 0.4217, 0.5388, 0.7415], ["O", 0.3099, 0.6634, 0.6754], ["O", 0.5826, 0.9443, 0.8018], ["O", 0.3744, 0.3632, 0.7974], ["O", 0.3229, 0.1302, 0.9579], ["O", 0.6681, 0.8528, 0.961], ["O", 0.8236, 0.2017, 0.6762], ["O", 0.8472, 0.7789, 0.7322], ["O", 0.5171, 0.2867, 0.9036], ["O", 0.1399, 0.8263, 0.9588], ["O", 0.8734, 0.5488, 0.9035], ["O", 0.1064, 0.0902, 0.8997], ["O", 0.8263, 0.3189, 0.7249], ["O", 0.1238, 0.2909, 0.6775], ["O", 0.6538, 0.8077, 0.679], ["O", 0.6216, 0.0072, 0.7232], ["O", 0.1553, 0.4268, 0.782], ["Ta", 0.7905, 0.7272, 0.8206], ["O", 0.486, 0.9932, 0.961], ["O", 0.5042, 0.5043, 0.9556], ["Ta", 0.1964, 0.6707, 0.7048], ["O", 0.0962, 0.9944, 0.7302], ["O", 0.6237, 0.7222, 0.8369], ["O", 0.6439, 0.4761, 0.7303], ["Ho", 0.3981, 0.1523, 0.7757], ["Ta", 0.0165, 0.6528, 0.9363], ["O", 0.833, 0.1588, 0.9593], ["O", 0.7448, 0.9666, 0.9075], ["O", 0.7371, 0.6107, 0.7882], ["Ta", 0.7197, 0.174, 0.7963], ["O", 0.3198, 0.1968, 0.6767], ["O", 0.0213, 0.8163, 0.9085], ["O", 0.68, 0.2547, 0.87], ["O", 0.3833, 0.7152, 0.9577], ["O", 0.321, 0.2608, 0.7307], ["Ta", 0.9857, 0.3345, 0.7052], ["O", 0.5402, 0.2024, 0.8172], ["Ta", 0.3453, 0.5044, 0.7795], ["O", 0.865, 0.8893, 0.8619], ["O", 0.8469, 0.1356, 0.7786], ["O", 0.6518, 0.8407, 0.7531], ["O", 0.2076, 0.0245, 0.8044]]}, "definitions": "The barrier for holes is the channel's valence edge less the insulator's, and that for electrons is the insulator's conduction edge less the channel's. By our own rule, the glass's valence edge passes over one filled level for every 20 anions, which in oxides usually puts it 0.2 to 0.7 eV under the highest, and with nitrogen can put it further. Its conduction edge passes over up to as many empty levels that are spread over fewer than ten atoms.", "run_times": ["r²SCAN and HSE06 on the channel's crystal in our DFT code (4 atoms): 11 s on 16 vCPUs (Intel Xeon).", "melt, quench and vibrations of the glass with PET-MAD, 6 runs (96 atoms): 1,197 to 1,975 s each on 4 vCPUs (AMD EPYC).", "r²SCAN relaxation of the glass in our DFT code, 6 runs (96 atoms): 202 to 640 s each on 16 vCPUs (AMD EPYC, Intel Xeon).", "levels of the glass in our DFT code, once with HSE06 and twice with dielectric-dependent PBE0, 6 runs (96 atoms): 179 to 404 s each on 16 vCPUs (AMD EPYC, Intel Xeon).", "melt and quench of the insulator on the channel with PET-MAD, 10 runs (273 atoms): 1,028 to 1,624 s each on 16 vCPUs (AMD EPYC).", "r²SCAN relaxation of the stack in our DFT code, 10 runs (363 atoms): 304 to 874 s each on 16 vCPUs (AMD EPYC, Intel Xeon)."]}